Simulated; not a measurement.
{"series": "A surface atom desorbs with its end groups (the earlier steps: 1 × HCl on one cation; what leaves with it: Cl)", "what_changes": "the surface and its site", "about": "These values are gathered from the members' own records, and the series may have further members that aren't given here. A pair of members is compared in the methods that have both. The methods disagree on it if two put it in opposite orders, each by more than any stated margin, and it's otherwise too close to tell if one is within that margin. Signs are counted likewise. A percentage is null where the mean size is within the margin. Agreement between methods doesn't show that they're right.", "quantities": [{"quantity": "the largest rise on the whole way from the reactants to the products, any desorption included, in eV", "methods_and_checks": ["Plane-wave PAW DFT on slabs in the DFT code, with no zero-point terms. A learned potential proposed the structures, r²SCAN+rVV10 converged them, and any other method is a single point on those. This sort of step hasn't been checked against measurements. Where 17 saddles from the same search were set against experiments, mostly for small molecules on silicon and metals, r²SCAN+rVV10's energy from the gas was off by 0.38 eV on average (70% of their mean size), and too low in 16. RPBE has no dispersion term, so can put a state that dispersion binds, as it does a large adsorbed molecule, far too high. The methods' agreement is therefore also counted without it."], "members": [{"member": "bare GaP(110); Ga", "note": "Its own record lists a doubt.", "r²SCAN+rVV10": 3.31, "HSE06-D3(BJ)": 3.47, "rev-vdW-DF2": 2.69, "RPBE": 2.63}, {"member": "bare GaSb(110); Ga", "r²SCAN+rVV10": 2.18, "HSE06-D3(BJ)": 2.38, "rev-vdW-DF2": 1.53, "RPBE": 1.47}, {"member": "bare InAs(110); In", "note": "No path was found."}, {"member": "bare InP(110); In", "note": "No path was found."}], "agreement": {"margin": 0.03, "all methods but RPBE": {"on_each_member's_sign": {"agree": 2, "disagree": 0}, "on_each_pair's_order": {"agree": 1, "disagree": 0}}, "all methods": {"on_each_member's_sign": {"agree": 2, "disagree": 0}, "on_each_pair's_order": {"agree": 1, "disagree": 0}}, "HSE06-D3(BJ) against r²SCAN+rVV10": {"on_each_member's_sign": {"agree": 2, "disagree": 0}, "on_each_pair's_order": {"agree": 1, "disagree": 0}, "mean_difference": 0.18, "mean_absolute_difference_as_percent_of_the_mean_size": 6.6, "mean_absolute_difference_in_changes_between_members_as_percent_of_their_mean_size": 3.5}, "rev-vdW-DF2 against r²SCAN+rVV10": {"on_each_member's_sign": {"agree": 2, "disagree": 0}, "on_each_pair's_order": {"agree": 1, "disagree": 0}, "mean_difference": -0.635, "mean_absolute_difference_as_percent_of_the_mean_size": 23.1, "mean_absolute_difference_in_changes_between_members_as_percent_of_their_mean_size": 2.7}, "RPBE against r²SCAN+rVV10": {"on_each_member's_sign": {"agree": 2, "disagree": 0}, "on_each_pair's_order": {"agree": 1, "disagree": 0}, "mean_difference": -0.695, "mean_absolute_difference_as_percent_of_the_mean_size": 25.3, "mean_absolute_difference_in_changes_between_members_as_percent_of_their_mean_size": 2.7}}}, {"quantity": "the reaction energy, in eV", "methods_and_checks": ["Plane-wave PAW DFT on slabs in the DFT code, with no zero-point terms. A learned potential proposed the structures, r²SCAN+rVV10 converged them, and any other method is a single point on those. This sort of step hasn't been checked against measurements. Where 17 saddles from the same search were set against experiments, mostly for small molecules on silicon and metals, r²SCAN+rVV10's energy from the gas was off by 0.38 eV on average (70% of their mean size), and too low in 16. RPBE has no dispersion term, so can put a state that dispersion binds, as it does a large adsorbed molecule, far too high. The methods' agreement is therefore also counted without it."], "members": [{"member": "bare GaP(110); Ga", "note": "Its own record lists a doubt.", "r²SCAN+rVV10": 3.31, "HSE06-D3(BJ)": 3.47, "rev-vdW-DF2": 2.52, "RPBE": 1.91}, {"member": "bare GaSb(110); Ga", "r²SCAN+rVV10": 2.18, "HSE06-D3(BJ)": 2.38, "rev-vdW-DF2": 1.53, "RPBE": 0.97}, {"member": "bare InAs(110); In", "r²SCAN+rVV10": 2.67, "HSE06-D3(BJ)": 2.91, "rev-vdW-DF2": 1.91, "RPBE": 1.26, "ωB97M-V": 2.81}, {"member": "bare InP(110); In", "r²SCAN+rVV10": 2.95, "HSE06-D3(BJ)": 3.22, "rev-vdW-DF2": 2.2, "RPBE": 1.56, "ωB97M-V": 3.08}], "agreement": {"margin": 0.03, "all methods but RPBE": {"on_each_member's_sign": {"agree": 4, "disagree": 0}, "on_each_pair's_order": {"agree": 6, "disagree": 0}}, "all methods": {"on_each_member's_sign": {"agree": 4, "disagree": 0}, "on_each_pair's_order": {"agree": 6, "disagree": 0}}, "HSE06-D3(BJ) against r²SCAN+rVV10": {"on_each_member's_sign": {"agree": 4, "disagree": 0}, "on_each_pair's_order": {"agree": 6, "disagree": 0}, "mean_difference": 0.218, "mean_absolute_difference_as_percent_of_the_mean_size": 7.8, "mean_absolute_difference_in_changes_between_members_as_percent_of_their_mean_size": 10.1}, "rev-vdW-DF2 against r²SCAN+rVV10": {"on_each_member's_sign": {"agree": 4, "disagree": 0}, "on_each_pair's_order": {"agree": 6, "disagree": 0}, "mean_difference": -0.738, "mean_absolute_difference_as_percent_of_the_mean_size": 26.6, "mean_absolute_difference_in_changes_between_members_as_percent_of_their_mean_size": 11.7}, "ωB97M-V against r²SCAN+rVV10": {"on_each_member's_sign": {"agree": 2, "disagree": 0}, "on_each_pair's_order": {"agree": 1, "disagree": 0}, "mean_difference": 0.135, "mean_absolute_difference_as_percent_of_the_mean_size": 4.8, "mean_absolute_difference_in_changes_between_members_as_percent_of_their_mean_size": 3.6}, "RPBE against r²SCAN+rVV10": {"on_each_member's_sign": {"agree": 4, "disagree": 0}, "on_each_pair's_order": {"agree": 6, "disagree": 0}, "mean_difference": -1.35, "mean_absolute_difference_as_percent_of_the_mean_size": 48.7, "mean_absolute_difference_in_changes_between_members_as_percent_of_their_mean_size": 16.6}}}]}